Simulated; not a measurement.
{"material": "Ta₂C on β-Ga₂O₃(010)", "family": "contacts to zinc oxide and gallium oxide", "design": {"semiconductor": "beta-Ga2O3", "face": "(010)", "contact": "Ta2C"}, "name": "Ta₂C on β-Ga₂O₃(010)", "semiconductor": "beta-Ga2O3", "semiconductor_face": "(010)", "contact": "Ta2C", "contact_structure": "relaxed from COD 8101059", "contact_space_group": "P-3m1", "spin": "none, so any magnetic order is left out", "terminating_element": null, "segregated_element": null, "method": "Periodic cells of alternating semiconductor and contact, each with two interfaces and its own orientation of the contact, which takes the strain. The learned potential PET-MAD chose each cell's endings and arrangement. The DFT code then relaxed all but the semiconductor's middle in r²SCAN (PAW, 480 eV). A barrier joins r²SCAN's Fermi level to the bulk's HSE06 band edges through the electrostatic potential in that middle. It and the interface energy are means of the cell's two interfaces. The interface energy is against the bulk semiconductor and the strained contact, whose strain energy is the learned potential's, at the chemical potentials given, which are in the middle of any range that is left free, and against the pure element for any added atoms. That with no reservoir has each cell at the potentials that favour it least, of those that the two crystals allow. A relaxation has settled once its forces are under 0.12 eV/Å and the next step promises under 0.03 eV, or once they are under 0.35 eV/Å and two steps have gained under 0.03 eV.", "check_against_measurements": {"summary": "This method failed its comparison with measurements on such contacts. Against published electron barriers of 28 contacts on ZnO and β-Ga₂O₃, it was 0.57 eV off (root mean square), and 0.28 eV too low on average. The difference between two contacts was 0.75 eV off, which is worse than the 0.25 eV of predicting none, as it makes barriers vary with the metal far more than measured ones do. Compounds and interface energies are unchecked. That comparison came before the search was made to favour stoichiometric faces, and a rerun of most of its cases was still worse than predicting none. The calculated gaps of ZnO and β-Ga₂O₃ are only 2.50 and 4.19 eV, against a measured 3.35 (as quoted in Allen's thesis, University of Canterbury, 2008) and 4.88 (as quoted by Mock et al., Physical Review B 96, 245205, 2017), so hole barriers are probably too low. So these values are this method's, and aren't known to be a real contact's.", "properties": {}}, "notes": ["every interface is clean and at 0 K; the search lets the outer 3 to 4 Å of each crystal mix, which for a reactive metal can take up most or all of the contact, as that may be only 11 Å thick", "the search is short and can miss the lowest arrangement, and the barriers have no image lowering or band bending", "the k-mesh is shifted to leave out the zone's centre, so states at a band's very edge aren't sampled; a negative barrier means that the Fermi level lies in the band, and its size is rough", "in choosing the cells, any more or less O than a stoichiometric face has was priced at whichever end of the semiconductor's range of chemical potentials favours it least"], "caution": "Some of these results are doubtful; see the notes after them.", "electron_barrier_eV": 0.2, "hole_barrier_eV": 3.98, "hse06_band_gap_eV": 4.19, "interface_energy_J_per_m2": 1.21, "interface_energy_with_no_reservoir_J_per_m2": 1.99, "values_are": "means over the cells", "cells_without_a_result": 0, "barrier_standard_error_eV": 0.14, "barrier_standard_error_is": "from the 0.27 eV by which such a contact's cells usually scatter", "chemical_potentials_against_the_elements_eV": {"Ga": -2.61, "O": -1.74, "Ta": -0.55, "C": -1.1}, "cells": [{"contact_face": "(10-11)", "contact_strains_percent": [0.9, -2.2], "area_angstrom2": 69.1, "formula": "C20Ga58O92Ta48", "electron_barrier_eV": 0.18, "hole_barrier_eV": 4.01, "interface_energy_J_per_m2": 0.6, "rough_electron_barriers_at_the_semiconductors_upper_and_lower_faces_from_the_field_in_its_middle_eV": [0.09, 0.27], "k_mesh": [6, 2, 1], "largest_force_eV_per_angstrom": 0.073, "relaxation_settled": true, "thickest_mixed_layer_angstrom": 0.2, "contact_atoms": 68, "contact_atoms_over_3.6_angstrom_from_the_semiconductors": 39, "structure_from_the_learned_potential": {"lattice_angstrom": [[5.808, 0.0, 0.0], [2.884, 11.902, 0.0], [0.409, -0.342, 36.902]], "species": ["Ta", "Ta", "Ta", "Ta", "Ta", "Ta", "Ta", "Ta", "C", "C", "C", "C", "Ta", "Ta", "Ta", "Ta", "Ta", "Ta", "Ta", "Ta", "O", "O", "O", "O", "O", "O", "O", "Ga", "Ga", "Ga", "Ga", "Ga", "O", "O", "O", "O", "Ga", "Ga", "O", "O", "O", "Ga", "O", "O", "O", "O", "Ga", "Ga", "O", "Ga", "Ga", "Ga", "Ga", "Ga", "O", "O", "O", "O", "O", "O", "Ga", "Ga", "Ga", "Ga", "O", "O", "O", "O", "O", "O", "Ga", "Ga", "Ga", "Ga", "O", "O", "O", "O", "O", "O", "Ga", "Ga", "Ga", "Ga", "O", "O", "O", "O", "O", "O", "Ga", "Ga", "Ga", "Ga", "O", "O", "O", "O", "O", "O", "Ga", "Ga", "Ga", "Ga", "O", "O", "O", "O", "O", "O", "Ga", "Ga", "Ga", "Ga", "O", "O", "O", "O", "O", "O", "Ga", "Ga", "Ga", "Ga", "O", "O", "O", "O", "O", "O", "Ga", "Ga", "Ga", "Ga", "O", "O", "O", "O", "O", "O", "Ga", "Ga", "O", "Ga", "O", "O", "O", "Ga", "O", "O", "O", "Ga", "Ga", "Ga", "O", "O", "O", "O", "O", "Ga", "Ga", "Ga", "Ga", "O", "O", "O", "O", "O", "O", "Ta", "Ta", "Ta", "Ta", "Ta", "O", "Ta", "Ta", "Ta", "C", "C", "C", "C", "Ta", "Ta", "Ta", "Ta", "Ta", "Ta", "Ta", "Ta", "C", "C", "C", "C", "Ta", "Ta", "Ta", "Ta", "Ta", "Ta", "Ta", "Ta", "C", "C", "C", "C", "Ta", "Ta", "Ta", "Ta", "Ta", "Ta", "Ta", "Ta", "C", "C", "C", "C"], "cartesian_positions_angstrom": [[2.129, 4.9, -15.168], [2.854, 1.888, -15.11], [6.476, 10.822, -15.098], [7.18, 7.874, -15.087], [4.276, 7.051, -14.736], [5.742, 1.086, -14.68], [4.997, 4.073, -14.693], [3.565, 10.021, -14.633], [2.413, 6.526, -13.74], [3.08, 3.536, -13.732], [3.823, 0.58, -13.682], [7.424, 9.512, -13.666], [6.265, 5.942, -12.871], [1.171, 3.053, -12.878], [1.932, 0.046, -12.774], [5.439, 8.951, -12.719], [2.574, 8.139, -12.328], [3.426, 5.154, -12.318], [4.162, 2.309, -12.295], [7.791, 11.241, -12.282], [5.871, 10.63, -11.677], [1.485, 4.648, -11.589], [4.944, 5.983, -11.508], [4.352, 8.416, -11.05], [4.27, 0.814, -10.916], [3.763, 11.719, -10.88], [3.814, 3.686, -10.824], [1.022, 1.833, -10.573], [1.632, 6.603, -10.326], [7.398, 9.376, -10.295], [5.0, 7.852, -9.322], [4.283, 10.8, -9.292], [5.97, 6.228, -9.193], [5.827, 9.672, -9.162], [2.909, 5.939, -9.135], [2.592, 2.061, -9.128], [4.214, 1.126, -9.1], [3.079, 4.003, -9.068], [5.836, 1.98, -9.008], [2.737, 9.861, -8.924], [4.373, 11.832, -7.737], [5.843, 5.002, -7.739], [1.579, 3.941, -7.712], [4.24, 0.015, -7.651], [4.275, 4.022, -7.641], [4.349, 7.88, -7.6], [2.76, 6.971, -7.54], [1.326, 1.895, -7.575], [7.1, 8.036, -7.468], [7.296, 9.968, -7.464], [4.333, 10.876, -6.12], [4.342, 1.045, -6.083], [3.008, 4.054, -6.051], [5.703, 7.82, -6.074], [2.734, 10.003, -6.041], [5.957, 1.922, -6.089], [5.884, 9.85, -6.091], [2.774, 2.08, -6.152], [2.833, 5.942, -6.051], [5.828, 5.892, -6.123], [5.802, 4.873, -4.557], [2.89, 7.029, -4.557], [7.328, 10.013, -4.557], [1.364, 1.888, -4.557], [4.192, 3.996, -4.557], [4.5, 7.906, -4.557], [1.58, 3.888, -4.557], [7.111, 8.013, -4.557], [4.309, 0.045, -4.557], [4.382, 11.857, -4.557], [4.339, 10.824, -3.038], [4.352, 1.078, -3.038], [2.982, 4.062, -3.038], [5.709, 7.839, -3.038], [2.729, 9.947, -3.038], [5.962, 1.955, -3.038], [5.926, 9.839, -3.038], [2.766, 2.062, -3.038], [2.847, 5.996, -3.038], [5.844, 5.906, -3.038], [5.802, 4.873, -1.519], [2.89, 7.029, -1.519], [7.328, 10.013, -1.519], [1.364, 1.888, -1.519], [4.192, 3.996, -1.519], [4.5, 7.906, -1.519], [1.58, 3.888, -1.519], [7.111, 8.013, -1.519], [4.309, 0.045, -1.519], [4.382, 11.857, -1.519], [4.339, 10.824, 0.0], [4.352, 1.078, 0.0], [2.982, 4.062, 0.0], [5.709, 7.839, 0.0], [2.729, 9.947, 0.0], [5.962, 1.955, 0.0], [5.926, 9.839, 0.0], [2.766, 2.062, 0.0], [2.847, 5.996, 0.0], [5.844, 5.906, 0.0], [5.802, 4.873, 1.519], [2.89, 7.029, 1.519], [7.328, 10.013, 1.519], [1.364, 1.888, 1.519], [4.192, 3.996, 1.519], [4.5, 7.906, 1.519], [1.58, 3.888, 1.519], [7.111, 8.013, 1.519], [4.309, 0.045, 1.519], [4.382, 11.857, 1.519], [4.339, 10.824, 3.038], [4.352, 1.078, 3.038], [2.982, 4.062, 3.038], [5.709, 7.839, 3.038], [2.729, 9.947, 3.038], [5.962, 1.955, 3.038], [5.926, 9.839, 3.038], [2.766, 2.062, 3.038], [2.847, 5.996, 3.038], [5.844, 5.906, 3.038], [5.802, 4.873, 4.557], [2.89, 7.029, 4.557], [7.328, 10.013, 4.557], [1.364, 1.888, 4.557], [4.192, 3.996, 4.557], [4.5, 7.906, 4.557], [1.58, 3.888, 4.557], [7.111, 8.013, 4.557], [4.309, 0.045, 4.557], [4.382, 11.857, 4.557], [4.358, 10.806, 6.049], [4.319, 1.041, 6.109], [2.99, 4.074, 6.034], [5.737, 7.813, 6.032], [2.732, 9.98, 6.078], [5.914, 1.953, 6.06], [5.952, 9.844, 6.096], [2.746, 2.075, 6.119], [2.856, 5.991, 6.1], [5.827, 5.872, 6.12], [1.318, 1.876, 7.503], [7.354, 10.038, 7.578], [7.214, 7.996, 7.593], [2.991, 7.033, 7.618], [4.572, 7.946, 7.566], [4.445, 11.875, 7.58], [1.444, 3.878, 7.645], [5.673, 4.905, 7.687], [4.105, 3.939, 7.662], [4.306, 0.082, 7.728], [2.947, 9.897, 8.921], [5.874, 7.894, 9.021], [2.717, 4.114, 9.031], [4.555, 10.774, 9.035], [5.969, 1.91, 9.062], [6.087, 9.801, 9.087], [3.018, 5.975, 9.137], [5.742, 5.99, 9.178], [2.758, 2.097, 9.242], [4.344, 1.11, 9.271], [4.347, 6.129, 10.49], [2.69, 9.058, 10.5], [1.262, 1.69, 10.526], [4.339, 8.072, 10.543], [4.485, 11.667, 10.698], [7.093, 7.664, 10.702], [1.914, 4.354, 10.795], [4.644, 0.504, 11.122], [4.318, 3.393, 11.507], [1.64, 5.895, 12.143], [5.929, 11.779, 12.364], [2.406, 3.06, 12.371], [3.049, 11.063, 12.434], [6.744, 8.848, 12.413], [4.871, 9.902, 12.467], [5.314, 2.068, 12.698], [3.932, 7.98, 12.752], [4.658, 4.979, 12.817], [2.031, 7.544, 13.614], [3.415, 1.568, 13.63], [2.717, 4.651, 13.669], [7.104, 10.564, 13.672], [5.906, 7.06, 14.627], [6.637, 4.077, 14.647], [1.519, 1.078, 14.641], [5.144, 10.029, 14.654], [2.279, 9.227, 15.028], [4.481, 0.271, 15.041], [2.981, 6.231, 15.057], [3.717, 3.209, 15.07], [5.445, 11.672, 16.045], [6.174, 8.705, 16.042], [1.82, 2.739, 16.048], [6.904, 5.728, 16.05], [3.536, 11.175, 17.03], [4.266, 8.212, 17.033], [5.731, 2.248, 17.035], [5.006, 5.234, 17.018], [6.484, 10.353, 17.438], [7.206, 7.385, 17.433], [2.858, 1.415, 17.437], [2.128, 4.397, 17.439], [0.953, 0.92, 18.43], [4.569, 9.855, 18.428], [6.028, 3.899, 18.42], [5.298, 6.884, 18.417], [4.851, 0.415, 19.415], [2.656, 9.356, 19.424], [4.121, 3.394, 19.403], [3.382, 6.39, 19.397], [4.862, 11.494, 19.831], [5.592, 8.533, 19.826], [1.241, 2.566, 19.828], [6.322, 5.551, 19.809], [5.153, 2.069, 20.802], [2.968, 11.0, 20.826], [4.424, 5.063, 20.776], [3.686, 8.042, 20.811]]}, "structure_relaxed_in_r2scan": {"lattice_angstrom": [[5.808, 0.0, 0.0], [2.884, 11.902, 0.0], [0.465, -0.33, 36.921]], "species": ["Ta", "Ta", "Ta", "Ta", "Ta", "Ta", "Ta", "Ta", "C", "C", "C", "C", "Ta", "Ta", "Ta", "Ta", "Ta", "Ta", "Ta", "Ta", "O", "O", "O", "O", "O", "O", "O", "Ga", "Ga", "Ga", "Ga", "Ga", "O", "O", "O", "O", "Ga", "Ga", "O", "O", "O", "Ga", "O", "O", "O", "O", "Ga", "Ga", "O", "Ga", "Ga", "Ga", "Ga", "Ga", "O", "O", "O", "O", "O", "O", "Ga", "Ga", "Ga", "Ga", "O", "O", "O", "O", "O", "O", "Ga", "Ga", "Ga", "Ga", "O", "O", "O", "O", "O", "O", "Ga", "Ga", "Ga", "Ga", "O", "O", "O", "O", "O", "O", "Ga", "Ga", "Ga", "Ga", "O", "O", "O", "O", "O", "O", "Ga", "Ga", "Ga", "Ga", "O", "O", "O", "O", "O", "O", "Ga", "Ga", "Ga", "Ga", "O", "O", "O", "O", "O", "O", "Ga", "Ga", "Ga", "Ga", "O", "O", "O", "O", "O", "O", "Ga", "Ga", "Ga", "Ga", "O", "O", "O", "O", "O", "O", "Ga", "Ga", "O", "Ga", "O", "O", "O", "Ga", "O", "O", "O", "Ga", "Ga", "Ga", "O", "O", "O", "O", "O", "Ga", "Ga", "Ga", "Ga", "O", "O", "O", "O", "O", "O", "Ta", "Ta", "Ta", "Ta", "Ta", "O", "Ta", "Ta", "Ta", "C", "C", "C", "C", "Ta", "Ta", "Ta", "Ta", "Ta", "Ta", "Ta", "Ta", "C", "C", "C", "C", "Ta", "Ta", "Ta", "Ta", "Ta", "Ta", "Ta", "Ta", "C", "C", "C", "C", "Ta", "Ta", "Ta", "Ta", "Ta", "Ta", "Ta", "Ta", "C", "C", "C", "C"], "cartesian_positions_angstrom": [[2.086, 4.865, -15.177], [2.824, 1.863, -15.127], [6.435, 10.793, -15.108], [7.148, 7.848, -15.098], [4.232, 7.002, -14.764], [5.72, 1.033, -14.698], [4.961, 4.021, -14.714], [3.536, 9.985, -14.635], [2.372, 6.486, -13.757], [3.05, 3.514, -13.745], [3.805, 0.539, -13.708], [7.389, 9.456, -13.665], [6.212, 5.944, -12.893], [1.117, 3.012, -12.912], [1.942, 0.037, -12.754], [5.43, 8.939, -12.733], [2.632, 8.092, -12.324], [3.372, 5.109, -12.334], [4.139, 2.252, -12.306], [7.783, 11.181, -12.314], [5.875, 10.595, -11.666], [1.446, 4.625, -11.661], [4.899, 5.956, -11.507], [4.38, 8.41, -10.996], [4.27, 0.786, -10.908], [3.775, 11.732, -10.864], [3.77, 3.665, -10.832], [0.946, 1.845, -10.615], [1.662, 6.626, -10.349], [7.442, 9.386, -10.307], [5.065, 7.871, -9.315], [4.299, 10.801, -9.292], [5.999, 6.23, -9.173], [5.858, 9.702, -9.105], [2.897, 5.901, -9.106], [2.628, 2.07, -9.064], [4.222, 1.117, -9.096], [3.11, 3.987, -9.068], [5.832, 1.99, -8.987], [2.772, 9.856, -8.893], [4.373, 11.838, -7.724], [5.863, 5.016, -7.735], [1.592, 3.938, -7.654], [4.251, 0.011, -7.634], [4.29, 4.037, -7.619], [4.376, 7.858, -7.592], [2.78, 6.955, -7.556], [1.33, 1.898, -7.586], [7.131, 8.035, -7.416], [7.302, 9.963, -7.48], [4.334, 10.878, -6.133], [4.348, 1.045, -6.092], [3.012, 4.056, -6.077], [5.703, 7.821, -6.094], [2.731, 10.016, -6.026], [5.967, 1.91, -6.073], [5.888, 9.853, -6.067], [2.778, 2.075, -6.11], [2.842, 5.946, -6.039], [5.829, 5.896, -6.103], [5.802, 4.873, -4.557], [2.89, 7.029, -4.557], [7.328, 10.013, -4.557], [1.364, 1.888, -4.557], [4.192, 3.996, -4.557], [4.5, 7.906, -4.557], [1.58, 3.888, -4.557], [7.111, 8.013, -4.557], [4.309, 0.045, -4.557], [4.382, 11.857, -4.557], [4.339, 10.824, -3.038], [4.352, 1.078, -3.038], [2.982, 4.062, -3.038], [5.709, 7.839, -3.038], [2.729, 9.947, -3.038], [5.962, 1.955, -3.038], [5.926, 9.839, -3.038], [2.766, 2.062, -3.038], [2.847, 5.996, -3.038], [5.844, 5.906, -3.038], [5.802, 4.873, -1.519], [2.89, 7.029, -1.519], [7.328, 10.013, -1.519], [1.364, 1.888, -1.519], [4.192, 3.996, -1.519], [4.5, 7.906, -1.519], [1.58, 3.888, -1.519], [7.111, 8.013, -1.519], [4.309, 0.045, -1.519], [4.382, 11.857, -1.519], [4.339, 10.824, 0.0], [4.352, 1.078, 0.0], [2.982, 4.062, 0.0], [5.709, 7.839, 0.0], [2.729, 9.947, 0.0], [5.962, 1.955, 0.0], [5.926, 9.839, 0.0], [2.766, 2.062, 0.0], [2.847, 5.996, 0.0], [5.844, 5.906, 0.0], [5.802, 4.873, 1.519], [2.89, 7.029, 1.519], [7.328, 10.013, 1.519], [1.364, 1.888, 1.519], [4.192, 3.996, 1.519], [4.5, 7.906, 1.519], [1.58, 3.888, 1.519], [7.111, 8.013, 1.519], [4.309, 0.045, 1.519], [4.382, 11.857, 1.519], [4.339, 10.824, 3.038], [4.352, 1.078, 3.038], [2.982, 4.062, 3.038], [5.709, 7.839, 3.038], [2.729, 9.947, 3.038], [5.962, 1.955, 3.038], [5.926, 9.839, 3.038], [2.766, 2.062, 3.038], [2.847, 5.996, 3.038], [5.844, 5.906, 3.038], [5.802, 4.873, 4.557], [2.89, 7.029, 4.557], [7.328, 10.013, 4.557], [1.364, 1.888, 4.557], [4.192, 3.996, 4.557], [4.5, 7.906, 4.557], [1.58, 3.888, 4.557], [7.111, 8.013, 4.557], [4.309, 0.045, 4.557], [4.382, 11.857, 4.557], [4.36, 10.803, 6.052], [4.327, 1.043, 6.127], [2.987, 4.074, 6.061], [5.745, 7.811, 6.055], [2.73, 9.988, 6.05], [5.93, 1.939, 6.053], [5.955, 9.846, 6.062], [2.749, 2.07, 6.088], [2.859, 5.993, 6.087], [5.823, 5.873, 6.098], [1.329, 1.881, 7.528], [7.363, 10.034, 7.575], [7.204, 7.985, 7.56], [2.988, 7.023, 7.632], [4.567, 7.941, 7.548], [4.442, 11.875, 7.555], [1.461, 3.893, 7.614], [5.677, 4.909, 7.681], [4.11, 3.945, 7.647], [4.318, 0.079, 7.724], [2.967, 9.859, 8.86], [5.858, 7.897, 9.035], [2.708, 4.121, 9.053], [4.547, 10.769, 9.009], [5.956, 1.91, 9.053], [6.078, 9.798, 9.029], [3.043, 5.968, 9.132], [5.757, 6.003, 9.137], [2.738, 2.089, 9.155], [4.334, 1.118, 9.29], [4.398, 6.096, 10.519], [2.685, 9.102, 10.5], [1.274, 1.658, 10.516], [4.327, 8.061, 10.546], [4.456, 11.636, 10.644], [7.092, 7.675, 10.681], [1.911, 4.334, 10.784], [4.622, 0.547, 11.14], [4.283, 3.328, 11.524], [1.626, 5.905, 12.179], [5.837, 11.831, 12.35], [2.358, 3.03, 12.372], [3.048, 11.017, 12.485], [6.758, 8.806, 12.408], [4.876, 9.894, 12.418], [5.291, 2.03, 12.723], [3.934, 7.977, 12.778], [4.678, 4.939, 12.827], [2.017, 7.529, 13.657], [3.401, 1.576, 13.659], [2.702, 4.629, 13.658], [7.068, 10.564, 13.633], [5.877, 7.058, 14.648], [6.619, 4.064, 14.649], [1.509, 1.062, 14.636], [5.126, 10.028, 14.64], [2.275, 9.208, 15.049], [4.469, 0.249, 15.047], [2.964, 6.201, 15.061], [3.701, 3.198, 15.067], [5.438, 11.654, 16.053], [6.173, 8.695, 16.05], [1.816, 2.722, 16.062], [6.902, 5.715, 16.06], [3.554, 11.157, 17.04], [4.282, 8.199, 17.032], [5.742, 2.223, 17.03], [5.011, 5.215, 17.018], [6.471, 10.327, 17.446], [7.204, 7.361, 17.447], [2.85, 1.39, 17.452], [2.121, 4.371, 17.457], [0.955, 0.896, 18.433], [4.571, 9.828, 18.437], [6.031, 3.875, 18.423], [5.302, 6.864, 18.424], [4.862, 0.401, 19.408], [2.668, 9.338, 19.42], [4.133, 3.373, 19.388], [3.395, 6.368, 19.389], [4.858, 11.464, 19.839], [5.582, 8.507, 19.834], [1.241, 2.536, 19.834], [6.313, 5.525, 19.815], [5.166, 2.046, 20.802], [2.977, 10.971, 20.824], [4.424, 5.025, 20.776], [3.684, 8.016, 20.808]]}}, {"contact_face": "(10-11)", "contact_strains_percent": [1.1, -2.4], "area_angstrom2": 69.1, "formula": "C21Ga58O90Ta48", "electron_barrier_eV": 0.08, "hole_barrier_eV": 4.11, "interface_energy_J_per_m2": 1.19, "rough_electron_barriers_at_the_semiconductors_upper_and_lower_faces_from_the_field_in_its_middle_eV": [0.13, 0.02], "k_mesh": [6, 2, 1], "largest_force_eV_per_angstrom": 0.14, "relaxation_settled": true, "thickest_mixed_layer_angstrom": 0.4, "contact_atoms": 69, "contact_atoms_over_3.6_angstrom_from_the_semiconductors": 43, "structure_from_the_learned_potential": {"lattice_angstrom": [[5.808, 0.0, 0.0], [2.884, 11.902, 0.0], [2.44, 1.056, 36.986]], "species": ["Ta", "Ta", "Ta", "Ta", "Ta", "Ta", "Ta", "Ta", "C", "C", "C", "C", "Ta", "Ta", "Ta", "O", "Ta", "Ta", "Ta", "Ta", "Ta", "O", "O", "O", "O", "O", "Ga", "Ga", "Ga", "Ga", "O", "Ga", "O", "O", "O", "O", "Ga", "O", "Ga", "O", "O", "O", "Ga", "O", "O", "Ga", "Ga", "O", "Ga", "Ga", "Ga", "Ga", "Ga", "O", "O", "O", "O", "O", "O", "Ga", "Ga", "Ga", "Ga", "O", "O", "O", "O", "O", "O", "Ga", "Ga", "Ga", "Ga", "O", "O", "O", "O", "O", "O", "Ga", "Ga", "Ga", "Ga", "O", "O", "O", "O", "O", "O", "Ga", "Ga", "Ga", "Ga", "O", "O", "O", "O", "O", "O", "Ga", "Ga", "Ga", "Ga", "O", "O", "O", "O", "O", "O", "Ga", "Ga", "Ga", "Ga", "O", "O", "O", "O", "O", "O", "Ga", "Ga", "Ga", "Ga", "O", "O", "O", "O", "O", "O", "Ga", "Ga", "Ga", "Ga", "O", "O", "O", "O", "O", "O", "Ga", "Ga", "O", "O", "O", "O", "O", "Ga", "Ga", "O", "Ga", "O", "O", "O", "Ga", "Ga", "O", "O", "O", "Ga", "O", "Ga", "Ga", "Ga", "O", "O", "O", "O", "O", "Ta", "Ta", "Ta", "C", "Ta", "Ta", "Ta", "Ta", "Ta", "C", "C", "C", "C", "Ta", "Ta", "Ta", "Ta", "Ta", "Ta", "Ta", "Ta", "C", "C", "C", "C", "Ta", "Ta", "Ta", "Ta", "Ta", "Ta", "Ta", "Ta", "C", "C", "C", "C", "Ta", "Ta", "Ta", "Ta", "Ta", "Ta", "Ta", "Ta", "C", "C", "C", "C"], "cartesian_positions_angstrom": [[2.05, 3.454, -15.11], [1.337, 0.471, -15.076], [2.776, 6.462, -15.066], [3.497, 9.42, -15.015], [4.935, 4.311, -14.718], [4.252, 1.316, -14.651], [6.422, 10.243, -14.62], [5.663, 7.26, -14.626], [3.048, 4.843, -13.712], [2.375, 1.802, -13.683], [4.484, 10.767, -13.664], [3.732, 7.752, -13.573], [6.29, 2.349, -12.906], [7.01, 5.248, -12.795], [7.57, 8.258, -12.726], [5.268, 4.184, -12.598], [8.422, 11.334, -12.571], [3.406, 3.271, -12.367], [2.616, 0.16, -12.312], [4.725, 9.065, -12.286], [4.202, 6.082, -12.177], [1.542, 3.53, -11.428], [4.234, 10.811, -11.059], [7.149, 11.717, -10.812], [4.473, 7.66, -10.795], [3.869, 4.396, -10.718], [7.261, 9.586, -10.502], [1.621, 6.603, -10.493], [1.522, 1.75, -10.492], [4.377, 0.957, -9.294], [5.973, 6.056, -9.216], [4.237, 10.655, -9.176], [5.802, 9.62, -9.151], [2.892, 2.139, -9.145], [6.015, 1.826, -9.172], [2.793, 6.102, -9.093], [5.245, 7.748, -9.052], [2.624, 9.804, -9.034], [3.128, 4.196, -9.028], [4.396, 11.796, -7.732], [1.62, 3.879, -7.734], [4.283, 0.01, -7.699], [5.9, 4.954, -7.707], [4.295, 4.061, -7.596], [6.994, 8.026, -7.509], [2.725, 7.048, -7.525], [1.399, 1.869, -7.584], [4.329, 7.935, -7.484], [7.254, 9.974, -7.511], [4.32, 10.854, -6.094], [4.359, 1.022, -6.121], [3.025, 4.058, -6.046], [5.697, 7.819, -6.025], [2.715, 9.979, -6.082], [5.981, 1.902, -6.13], [5.89, 9.865, -6.079], [2.79, 2.062, -6.151], [2.815, 5.96, -6.063], [5.853, 5.889, -6.116], [5.802, 4.873, -4.557], [2.89, 7.029, -4.557], [7.328, 10.013, -4.557], [1.364, 1.888, -4.557], [4.192, 3.996, -4.557], [4.5, 7.906, -4.557], [1.58, 3.888, -4.557], [7.111, 8.013, -4.557], [4.309, 0.045, -4.557], [4.382, 11.857, -4.557], [4.339, 10.824, -3.038], [4.352, 1.078, -3.038], [2.982, 4.062, -3.038], [5.709, 7.839, -3.038], [2.729, 9.947, -3.038], [5.962, 1.955, -3.038], [5.926, 9.839, -3.038], [2.766, 2.062, -3.038], [2.847, 5.996, -3.038], [5.844, 5.906, -3.038], [5.802, 4.873, -1.519], [2.89, 7.029, -1.519], [7.328, 10.013, -1.519], [1.364, 1.888, -1.519], [4.192, 3.996, -1.519], [4.5, 7.906, -1.519], [1.58, 3.888, -1.519], [7.111, 8.013, -1.519], [4.309, 0.045, -1.519], [4.382, 11.857, -1.519], [4.339, 10.824, 0.0], [4.352, 1.078, 0.0], [2.982, 4.062, 0.0], [5.709, 7.839, 0.0], [2.729, 9.947, 0.0], [5.962, 1.955, 0.0], [5.926, 9.839, 0.0], [2.766, 2.062, 0.0], [2.847, 5.996, 0.0], [5.844, 5.906, 0.0], [5.802, 4.873, 1.519], [2.89, 7.029, 1.519], [7.328, 10.013, 1.519], [1.364, 1.888, 1.519], [4.192, 3.996, 1.519], [4.5, 7.906, 1.519], [1.58, 3.888, 1.519], [7.111, 8.013, 1.519], [4.309, 0.045, 1.519], [4.382, 11.857, 1.519], [4.339, 10.824, 3.038], [4.352, 1.078, 3.038], [2.982, 4.062, 3.038], [5.709, 7.839, 3.038], [2.729, 9.947, 3.038], [5.962, 1.955, 3.038], [5.926, 9.839, 3.038], [2.766, 2.062, 3.038], [2.847, 5.996, 3.038], [5.844, 5.906, 3.038], [5.802, 4.873, 4.557], [2.89, 7.029, 4.557], [7.328, 10.013, 4.557], [1.364, 1.888, 4.557], [4.192, 3.996, 4.557], [4.5, 7.906, 4.557], [1.58, 3.888, 4.557], [7.111, 8.013, 4.557], [4.309, 0.045, 4.557], [4.382, 11.857, 4.557], [4.349, 10.814, 6.046], [4.326, 1.023, 6.127], [2.987, 4.068, 6.012], [5.715, 7.829, 6.059], [2.741, 9.943, 6.074], [5.926, 1.931, 6.073], [5.924, 9.823, 6.121], [2.762, 2.066, 6.114], [2.834, 5.986, 6.097], [5.845, 5.919, 6.102], [7.361, 9.98, 7.543], [1.322, 1.864, 7.527], [1.542, 3.912, 7.581], [4.267, 4.024, 7.573], [7.109, 8.036, 7.617], [4.384, 11.829, 7.574], [4.414, 7.864, 7.617], [2.802, 6.98, 7.641], [5.826, 4.968, 7.676], [4.262, 0.021, 7.728], [2.969, 4.061, 8.902], [2.753, 2.217, 9.024], [5.96, 1.831, 9.085], [2.755, 10.03, 9.154], [4.409, 10.862, 9.129], [5.399, 7.76, 9.177], [2.962, 5.906, 9.187], [6.081, 6.018, 9.207], [5.87, 9.627, 9.216], [4.226, 1.107, 9.293], [2.501, 0.09, 10.209], [7.224, 10.205, 10.466], [1.377, 1.902, 10.521], [1.649, 5.883, 10.575], [2.096, 3.857, 10.865], [4.635, 7.726, 10.95], [4.316, 1.42, 11.233], [4.899, 4.455, 11.244], [7.118, 8.528, 11.634], [4.489, 6.162, 12.327], [2.963, 0.119, 12.33], [3.728, 3.182, 12.401], [3.953, 10.983, 12.446], [5.098, 9.138, 12.476], [6.546, 3.952, 12.668], [5.849, 1.027, 12.755], [8.027, 9.957, 12.909], [7.362, 6.964, 12.942], [3.944, 1.52, 13.775], [5.44, 7.448, 13.782], [4.699, 4.473, 13.78], [6.183, 10.442, 13.856], [2.785, 4.98, 14.723], [3.521, 7.977, 14.746], [2.055, 2.02, 14.747], [4.277, 10.949, 14.778], [5.682, 5.784, 15.156], [4.986, 2.836, 15.159], [7.165, 11.79, 15.181], [6.411, 8.796, 15.235], [3.794, 6.316, 16.147], [4.516, 9.304, 16.185], [2.365, 0.389, 16.173], [3.072, 3.348, 16.141], [1.162, 3.841, 17.13], [1.895, 6.817, 17.135], [2.615, 9.8, 17.159], [0.45, 0.866, 17.15], [4.099, 4.671, 17.538], [4.816, 7.643, 17.562], [5.55, 10.637, 17.574], [3.384, 1.707, 17.552], [2.908, 8.153, 18.544], [3.636, 11.125, 18.56], [1.471, 2.195, 18.536], [2.185, 5.174, 18.526], [6.075, 5.677, 19.506], [6.806, 8.657, 19.541], [7.529, 11.614, 19.553], [5.369, 2.683, 19.526], [3.209, 6.507, 19.925], [3.928, 9.48, 19.959], [1.776, 0.551, 19.956], [2.494, 3.529, 19.916], [7.834, 9.971, 20.959], [5.686, 1.034, 20.939], [6.394, 4.013, 20.891], [7.111, 7.011, 20.904]]}, "structure_relaxed_in_r2scan": {"lattice_angstrom": [[5.808, 0.0, 0.0], [2.884, 11.902, 0.0], [2.5, 1.072, 37.018]], "species": ["Ta", "Ta", "Ta", "Ta", "Ta", "Ta", "Ta", "Ta", "C", "C", "C", "C", "Ta", "Ta", "Ta", "O", "Ta", "Ta", "Ta", "Ta", "Ta", "O", "O", "O", "O", "O", "Ga", "Ga", "Ga", "Ga", "O", "Ga", "O", "O", "O", "O", "Ga", "O", "Ga", "O", "O", "O", "Ga", "O", "O", "Ga", "Ga", "O", "Ga", "Ga", "Ga", "Ga", "Ga", "O", "O", "O", "O", "O", "O", "Ga", "Ga", "Ga", "Ga", "O", "O", "O", "O", "O", "O", "Ga", "Ga", "Ga", "Ga", "O", "O", "O", "O", "O", "O", "Ga", "Ga", "Ga", "Ga", "O", "O", "O", "O", "O", "O", "Ga", "Ga", "Ga", "Ga", "O", "O", "O", "O", "O", "O", "Ga", "Ga", "Ga", "Ga", "O", "O", "O", "O", "O", "O", "Ga", "Ga", "Ga", "Ga", "O", "O", "O", "O", "O", "O", "Ga", "Ga", "Ga", "Ga", "O", "O", "O", "O", "O", "O", "Ga", "Ga", "Ga", "Ga", "O", "O", "O", "O", "O", "O", "Ga", "Ga", "O", "O", "O", "O", "O", "Ga", "Ga", "O", "Ga", "O", "O", "O", "Ga", "Ga", "O", "O", "O", "Ga", "O", "Ga", "Ga", "Ga", "O", "O", "O", "O", "O", "Ta", "Ta", "Ta", "C", "Ta", "Ta", "Ta", "Ta", "Ta", "C", "C", "C", "C", "Ta", "Ta", "Ta", "Ta", "Ta", "Ta", "Ta", "Ta", "C", "C", "C", "C", "Ta", "Ta", "Ta", "Ta", "Ta", "Ta", "Ta", "Ta", "C", "C", "C", "C", "Ta", "Ta", "Ta", "Ta", "Ta", "Ta", "Ta", "Ta", "C", "C", "C", "C"], "cartesian_positions_angstrom": [[2.003, 3.465, -15.12], [1.297, 0.479, -15.075], [2.743, 6.48, -15.07], [3.447, 9.444, -15.034], [4.888, 4.34, -14.729], [4.216, 1.35, -14.673], [6.383, 10.288, -14.626], [5.62, 7.325, -14.652], [3.014, 4.862, -13.69], [2.344, 1.827, -13.7], [4.448, 10.795, -13.659], [3.701, 7.791, -13.594], [6.258, 2.366, -12.911], [6.943, 5.246, -12.826], [7.525, 8.243, -12.758], [5.222, 4.182, -12.613], [8.408, 11.281, -12.554], [3.383, 3.29, -12.356], [2.676, 0.197, -12.302], [4.684, 9.09, -12.284], [4.203, 6.169, -12.186], [1.504, 3.538, -11.427], [4.312, 10.829, -11.035], [7.192, 11.803, -10.819], [4.476, 7.713, -10.754], [3.891, 4.322, -10.689], [7.398, 9.442, -10.508], [1.542, 6.552, -10.531], [1.563, 1.777, -10.5], [4.406, 0.992, -9.298], [5.921, 6.026, -9.159], [4.3, 10.669, -9.17], [5.87, 9.657, -9.094], [2.897, 2.13, -9.061], [6.042, 1.85, -9.151], [2.739, 6.036, -9.093], [5.34, 7.775, -9.052], [2.692, 9.818, -9.007], [3.158, 4.174, -9.018], [4.408, 11.805, -7.709], [1.635, 3.878, -7.645], [4.306, 0.023, -7.698], [5.909, 4.949, -7.68], [4.303, 4.051, -7.557], [7.034, 8.026, -7.471], [2.754, 7.024, -7.566], [1.416, 1.873, -7.588], [4.359, 7.912, -7.493], [7.267, 9.982, -7.543], [4.324, 10.854, -6.104], [4.367, 1.022, -6.135], [3.02, 4.06, -6.068], [5.696, 7.822, -6.05], [2.71, 9.999, -6.066], [5.991, 1.89, -6.108], [5.898, 9.868, -6.059], [2.793, 2.049, -6.099], [2.83, 5.969, -6.055], [5.855, 5.896, -6.084], [5.802, 4.873, -4.557], [2.89, 7.029, -4.557], [7.328, 10.013, -4.557], [1.364, 1.888, -4.557], [4.192, 3.996, -4.557], [4.5, 7.906, -4.557], [1.58, 3.888, -4.557], [7.111, 8.013, -4.557], [4.309, 0.045, -4.557], [4.382, 11.857, -4.557], [4.339, 10.824, -3.038], [4.352, 1.078, -3.038], [2.982, 4.062, -3.038], [5.709, 7.839, -3.038], [2.729, 9.947, -3.038], [5.962, 1.955, -3.038], [5.926, 9.839, -3.038], [2.766, 2.062, -3.038], [2.847, 5.996, -3.038], [5.844, 5.906, -3.038], [5.802, 4.873, -1.519], [2.89, 7.029, -1.519], [7.328, 10.013, -1.519], [1.364, 1.888, -1.519], [4.192, 3.996, -1.519], [4.5, 7.906, -1.519], [1.58, 3.888, -1.519], [7.111, 8.013, -1.519], [4.309, 0.045, -1.519], [4.382, 11.857, -1.519], [4.339, 10.824, 0.0], [4.352, 1.078, 0.0], [2.982, 4.062, 0.0], [5.709, 7.839, 0.0], [2.729, 9.947, 0.0], [5.962, 1.955, 0.0], [5.926, 9.839, 0.0], [2.766, 2.062, 0.0], [2.847, 5.996, 0.0], [5.844, 5.906, 0.0], [5.802, 4.873, 1.519], [2.89, 7.029, 1.519], [7.328, 10.013, 1.519], [1.364, 1.888, 1.519], [4.192, 3.996, 1.519], [4.5, 7.906, 1.519], [1.58, 3.888, 1.519], [7.111, 8.013, 1.519], [4.309, 0.045, 1.519], [4.382, 11.857, 1.519], [4.339, 10.824, 3.038], [4.352, 1.078, 3.038], [2.982, 4.062, 3.038], [5.709, 7.839, 3.038], [2.729, 9.947, 3.038], [5.962, 1.955, 3.038], [5.926, 9.839, 3.038], [2.766, 2.062, 3.038], [2.847, 5.996, 3.038], [5.844, 5.906, 3.038], [5.802, 4.873, 4.557], [2.89, 7.029, 4.557], [7.328, 10.013, 4.557], [1.364, 1.888, 4.557], [4.192, 3.996, 4.557], [4.5, 7.906, 4.557], [1.58, 3.888, 4.557], [7.111, 8.013, 4.557], [4.309, 0.045, 4.557], [4.382, 11.857, 4.557], [4.357, 10.822, 6.061], [4.326, 1.007, 6.154], [2.994, 4.054, 6.041], [5.726, 7.823, 6.084], [2.748, 9.962, 6.036], [5.93, 1.909, 6.06], [5.927, 9.828, 6.083], [2.762, 2.058, 6.086], [2.841, 5.969, 6.067], [5.838, 5.907, 6.088], [7.387, 9.951, 7.536], [1.3, 1.862, 7.556], [1.54, 3.913, 7.565], [4.255, 4.035, 7.576], [7.146, 8.023, 7.504], [4.387, 11.831, 7.579], [4.438, 7.831, 7.602], [2.816, 6.957, 7.624], [5.824, 4.978, 7.69], [4.263, -0.014, 7.72], [2.959, 4.041, 8.932], [2.719, 2.19, 8.995], [5.884, 1.838, 9.058], [2.839, 9.916, 9.06], [4.451, 10.83, 9.126], [5.35, 7.752, 9.217], [2.958, 5.902, 9.153], [6.1, 6.043, 9.19], [5.925, 9.598, 9.173], [4.165, 1.049, 9.339], [2.519, 0.056, 10.219], [7.332, 10.197, 10.416], [1.257, 1.936, 10.537], [1.681, 5.915, 10.591], [2.056, 3.874, 10.818], [4.614, 7.741, 10.938], [4.25, 1.482, 11.263], [4.837, 4.454, 11.244], [7.034, 8.575, 11.668], [4.406, 6.184, 12.378], [2.915, 0.167, 12.356], [3.688, 3.235, 12.431], [3.934, 11.004, 12.401], [5.064, 9.129, 12.499], [6.525, 4.059, 12.681], [5.854, 1.074, 12.793], [8.002, 10.036, 12.906], [7.377, 6.996, 12.968], [3.95, 1.571, 13.805], [5.411, 7.463, 13.792], [4.694, 4.51, 13.82], [6.147, 10.468, 13.865], [2.756, 5.008, 14.762], [3.501, 8.009, 14.777], [2.038, 2.06, 14.757], [4.262, 10.986, 14.796], [5.666, 5.86, 15.194], [4.991, 2.894, 15.193], [7.155, 11.835, 15.189], [6.394, 8.832, 15.233], [3.784, 6.351, 16.179], [4.508, 9.341, 16.206], [2.368, 0.417, 16.184], [3.075, 3.375, 16.174], [1.177, 3.872, 17.164], [1.891, 6.847, 17.161], [2.614, 9.834, 17.173], [0.46, 0.902, 17.169], [4.09, 4.712, 17.583], [4.802, 7.69, 17.594], [5.533, 10.676, 17.591], [3.375, 1.741, 17.578], [2.906, 8.197, 18.57], [3.635, 11.164, 18.573], [1.474, 2.231, 18.565], [2.19, 5.214, 18.562], [6.09, 5.713, 19.535], [6.818, 8.695, 19.556], [7.545, 11.652, 19.564], [5.382, 2.722, 19.542], [3.202, 6.555, 19.968], [3.928, 9.529, 19.984], [1.773, 0.594, 19.969], [2.494, 3.567, 19.953], [7.836, 10.028, 20.972], [5.693, 1.077, 20.955], [6.406, 4.055, 20.914], [7.117, 7.054, 20.932]]}}, {"contact_face": "(01-11)", "contact_strains_percent": [0.9, -2.2], "area_angstrom2": 69.1, "formula": "C24Ga63O96Ta48", "electron_barrier_eV": 0.15, "hole_barrier_eV": 4.04, "interface_energy_J_per_m2": 1.58, "rough_electron_barriers_at_the_semiconductors_upper_and_lower_faces_from_the_field_in_its_middle_eV": [-0.14, 0.43], "k_mesh": [6, 2, 1], "largest_force_eV_per_angstrom": 0.099, "relaxation_settled": true, "thickest_mixed_layer_angstrom": 0.0, "contact_atoms": 72, "contact_atoms_over_3.6_angstrom_from_the_semiconductors": 48, "structure_from_the_learned_potential": {"lattice_angstrom": [[5.808, 0.0, 0.0], [2.884, 11.902, 0.0], [-0.526, -2.326, 39.206]], "species": ["Ta", "Ta", "Ta", "Ta", "C", "C", "C", "C", "Ta", "Ta", "Ta", "Ta", "Ta", "Ta", "Ta", "Ta", "C", "C", "C", "Ta", "Ta", "C", "Ta", "Ta", "O", "O", "Ga", "Ga", "O", "O", "O", "Ga", "Ga", "O", "Ga", "O", "O", "O", "O", "Ga", "O", "Ga", "O", "Ga", "O", "O", "O", "O", "Ga", "Ga", "O", "O", "Ga", "Ga", "Ga", "Ga", "Ga", "Ga", "O", "O", "O", "O", "O", "O", "Ga", "Ga", "Ga", "Ga", "O", "O", "O", "O", "O", "O", "Ga", "Ga", "Ga", "Ga", "O", "O", "O", "O", "O", "O", "Ga", "Ga", "Ga", "Ga", "O", "O", "O", "O", "O", "O", "Ga", "Ga", "Ga", "Ga", "O", "O", "O", "O", "O", "O", "Ga", "Ga", "Ga", "Ga", "O", "O", "O", "O", "O", "O", "Ga", "Ga", "Ga", "Ga", "O", "O", "O", "O", "O", "O", "Ga", "Ga", "Ga", "Ga", "O", "O", "O", "O", "O", "O", "Ga", "Ga", "Ga", "Ga", "O", "O", "O", "O", "O", "O", "Ga", "Ga", "O", "Ga", "O", "O", "Ga", "O", "O", "O", "O", "Ga", "O", "Ga", "O", "O", "Ga", "O", "Ga", "O", "Ga", "Ga", "O", "O", "Ga", "O", "O", "O", "Ga", "O", "O", "Ga", "Ga", "O", "Ga", "O", "O", "O", "O", "Ta", "C", "Ta", "Ta", "Ta", "C", "C", "Ta", "C", "Ta", "Ta", "Ta", "Ta", "Ta", "Ta", "Ta", "C", "C", "C", "C", "Ta", "Ta", "Ta", "Ta", "Ta", "Ta", "Ta", "Ta", "C", "C", "C", "C", "Ta", "Ta", "Ta", "Ta", "Ta", "Ta", "Ta", "Ta", "C", "C", "C", "C", "Ta", "Ta", "Ta", "Ta"], "cartesian_positions_angstrom": [[5.887, 3.768, -15.424], [5.179, 6.75, -15.429], [0.811, 0.783, -15.375], [4.446, 9.721, -15.361], [7.042, 5.641, -15.308], [1.943, 2.653, -15.248], [6.306, 8.636, -15.226], [5.557, 11.6, -15.175], [2.341, 7.516, -15.161], [3.086, 4.52, -15.14], [3.815, 1.562, -15.047], [7.402, 10.508, -15.016], [6.891, 5.616, -13.158], [1.755, 2.644, -13.131], [5.382, 11.582, -13.008], [6.17, 8.526, -13.03], [2.195, 7.501, -13.015], [2.861, 4.496, -12.951], [3.546, 1.533, -12.812], [3.973, 6.375, -12.849], [3.243, 9.345, -12.755], [7.18, 10.408, -12.709], [4.527, 3.366, -12.515], [5.345, 0.412, -12.479], [4.566, 8.134, -11.824], [4.047, 11.031, -11.427], [2.142, 6.55, -10.817], [5.791, 5.104, -10.738], [4.47, 0.031, -10.567], [4.397, 3.773, -10.554], [6.898, 8.095, -10.538], [1.061, 2.192, -10.528], [7.175, 10.039, -10.505], [1.459, 3.992, -10.231], [4.178, 10.847, -9.363], [5.742, 9.885, -9.251], [2.878, 6.049, -9.19], [2.671, 2.011, -9.154], [2.652, 9.886, -9.121], [4.254, 1.086, -9.096], [5.722, 6.002, -9.107], [2.973, 4.058, -9.095], [5.882, 1.896, -8.989], [5.8, 7.893, -8.968], [4.325, 11.805, -7.749], [4.175, 3.993, -7.618], [4.501, 7.992, -7.601], [4.245, 0.029, -7.582], [2.928, 7.051, -7.645], [5.802, 4.851, -7.623], [7.145, 8.068, -7.589], [1.575, 3.886, -7.535], [1.374, 1.861, -7.56], [7.378, 10.052, -7.488], [4.372, 10.866, -6.124], [4.351, 1.084, -6.055], [2.964, 4.086, -6.056], [5.707, 7.83, -6.022], [2.779, 9.946, -6.056], [5.966, 1.931, -6.079], [5.943, 9.846, -6.101], [2.763, 2.045, -6.105], [2.859, 6.033, -6.118], [5.837, 5.907, -6.107], [5.802, 4.873, -4.557], [2.89, 7.029, -4.557], [7.328, 10.013, -4.557], [1.364, 1.888, -4.557], [4.192, 3.996, -4.557], [4.5, 7.906, -4.557], [1.58, 3.888, -4.557], [7.111, 8.013, -4.557], [4.309, 0.045, -4.557], [4.382, 11.857, -4.557], [4.339, 10.824, -3.038], [4.352, 1.078, -3.038], [2.982, 4.062, -3.038], [5.709, 7.839, -3.038], [2.729, 9.947, -3.038], [5.962, 1.955, -3.038], [5.926, 9.839, -3.038], [2.766, 2.062, -3.038], [2.847, 5.996, -3.038], [5.844, 5.906, -3.038], [5.802, 4.873, -1.519], [2.89, 7.029, -1.519], [7.328, 10.013, -1.519], [1.364, 1.888, -1.519], [4.192, 3.996, -1.519], [4.5, 7.906, -1.519], [1.58, 3.888, -1.519], [7.111, 8.013, -1.519], [4.309, 0.045, -1.519], [4.382, 11.857, -1.519], [4.339, 10.824, 0.0], [4.352, 1.078, 0.0], [2.982, 4.062, 0.0], [5.709, 7.839, 0.0], [2.729, 9.947, 0.0], [5.962, 1.955, 0.0], [5.926, 9.839, 0.0], [2.766, 2.062, 0.0], [2.847, 5.996, 0.0], [5.844, 5.906, 0.0], [5.802, 4.873, 1.519], [2.89, 7.029, 1.519], [7.328, 10.013, 1.519], [1.364, 1.888, 1.519], [4.192, 3.996, 1.519], [4.5, 7.906, 1.519], [1.58, 3.888, 1.519], [7.111, 8.013, 1.519], [4.309, 0.045, 1.519], [4.382, 11.857, 1.519], [4.339, 10.824, 3.038], [4.352, 1.078, 3.038], [2.982, 4.062, 3.038], [5.709, 7.839, 3.038], [2.729, 9.947, 3.038], [5.962, 1.955, 3.038], [5.926, 9.839, 3.038], [2.766, 2.062, 3.038], [2.847, 5.996, 3.038], [5.844, 5.906, 3.038], [5.802, 4.873, 4.557], [2.89, 7.029, 4.557], [7.328, 10.013, 4.557], [1.364, 1.888, 4.557], [4.192, 3.996, 4.557], [4.5, 7.906, 4.557], [1.58, 3.888, 4.557], [7.111, 8.013, 4.557], [4.309, 0.045, 4.557], [4.382, 11.857, 4.557], [4.327, 10.846, 6.092], [4.333, 1.067, 6.079], [2.998, 4.074, 6.038], [5.702, 7.824, 6.044], [2.72, 9.951, 6.11], [5.936, 1.963, 6.062], [5.904, 9.839, 6.104], [2.756, 2.07, 6.112], [2.841, 5.994, 6.084], [5.877, 5.899, 6.113], [1.326, 1.909, 7.523], [7.272, 10.025, 7.558], [4.292, 3.979, 7.536], [2.861, 7.036, 7.585], [4.486, 7.879, 7.582], [7.083, 8.014, 7.65], [5.882, 4.908, 7.664], [4.241, 0.054, 7.631], [1.633, 3.884, 7.668], [4.341, 11.876, 7.654], [5.826, 1.963, 9.026], [3.21, 4.102, 9.03], [2.894, 5.989, 9.092], [5.633, 7.779, 9.085], [5.811, 9.828, 9.097], [2.655, 9.985, 9.15], [4.26, 10.848, 9.195], [2.734, 2.139, 9.194], [4.25, 1.021, 9.201], [5.868, 5.839, 9.278], [1.234, 1.849, 10.392], [7.152, 10.015, 10.497], [4.32, 8.041, 10.59], [7.049, 8.057, 10.644], [2.813, 6.963, 10.696], [4.166, 4.012, 10.682], [7.064, 11.897, 10.731], [1.418, 0.043, 10.736], [5.962, 4.939, 10.964], [1.194, 3.354, 11.377], [1.939, 5.689, 11.648], [5.61, 7.995, 11.996], [5.659, 11.82, 12.116], [6.085, 9.881, 12.13], [2.978, 4.178, 12.152], [5.125, 6.122, 12.17], [4.838, 1.379, 13.409], [3.188, 7.432, 13.417], [2.601, 10.282, 13.429], [4.714, 6.056, 14.191], [5.79, 7.942, 14.297], [5.43, 3.067, 14.352], [0.36, 0.146, 14.362], [3.928, 9.072, 14.402], [6.49, 4.927, 14.451], [1.432, 2.028, 14.515], [6.788, 9.835, 14.575], [5.007, 10.91, 14.566], [3.203, 0.893, 14.61], [1.762, 6.78, 14.663], [2.465, 3.858, 14.782], [5.548, 7.884, 16.633], [6.261, 4.915, 16.695], [1.206, 1.944, 16.723], [4.824, 10.872, 16.721], [6.662, 9.755, 16.81], [3.053, 0.835, 16.848], [7.387, 6.788, 16.826], [2.318, 3.815, 16.895], [7.787, 11.623, 16.984], [2.706, 8.659, 16.978], [4.183, 2.708, 17.015], [3.445, 5.695, 17.01], [7.179, 6.751, 19.021], [6.452, 9.704, 19.034], [2.842, 0.784, 19.055], [2.111, 3.772, 19.047], [2.494, 8.607, 19.217], [7.568, 11.569, 19.22], [3.963, 2.652, 19.221], [3.231, 5.646, 19.208], [5.081, 4.524, 19.383], [4.349, 7.514, 19.384], [3.608, 10.466, 19.41], [5.808, 1.528, 19.395], [2.272, 8.547, 21.439], [7.343, 11.522, 21.43], [3.741, 2.614, 21.405], [3.018, 5.594, 21.397], [3.385, 10.41, 21.62], [5.583, 1.487, 21.588], [4.864, 4.484, 21.575], [4.125, 7.456, 21.606], [5.979, 6.36, 21.765], [5.246, 9.312, 21.81], [1.627, 0.369, 21.776], [0.9, 3.358, 21.732]]}, "structure_relaxed_in_r2scan": {"lattice_angstrom": [[5.808, 0.0, 0.0], [2.884, 11.902, 0.0], [-0.565, -2.268, 39.242]], "species": ["Ta", "Ta", "Ta", "Ta", "C", "C", "C", "C", "Ta", "Ta", "Ta", "Ta", "Ta", "Ta", "Ta", "Ta", "C", "C", "C", "Ta", "Ta", "C", "Ta", "Ta", "O", "O", "Ga", "Ga", "O", "O", "O", "Ga", "Ga", "O", "Ga", "O", "O", "O", "O", "Ga", "O", "Ga", "O", "Ga", "O", "O", "O", "O", "Ga", "Ga", "O", "O", "Ga", "Ga", "Ga", "Ga", "Ga", "Ga", "O", "O", "O", "O", "O", "O", "Ga", "Ga", "Ga", "Ga", "O", "O", "O", "O", "O", "O", "Ga", "Ga", "Ga", "Ga", "O", "O", "O", "O", "O", "O", "Ga", "Ga", "Ga", "Ga", "O", "O", "O", "O", "O", "O", "Ga", "Ga", "Ga", "Ga", "O", "O", "O", "O", "O", "O", "Ga", "Ga", "Ga", "Ga", "O", "O", "O", "O", "O", "O", "Ga", "Ga", "Ga", "Ga", "O", "O", "O", "O", "O", "O", "Ga", "Ga", "Ga", "Ga", "O", "O", "O", "O", "O", "O", "Ga", "Ga", "Ga", "Ga", "O", "O", "O", "O", "O", "O", "Ga", "Ga", "O", "Ga", "O", "O", "Ga", "O", "O", "O", "O", "Ga", "O", "Ga", "O", "O", "Ga", "O", "Ga", "O", "Ga", "Ga", "O", "O", "Ga", "O", "O", "O", "Ga", "O", "O", "Ga", "Ga", "O", "Ga", "O", "O", "O", "O", "Ta", "C", "Ta", "Ta", "Ta", "C", "C", "Ta", "C", "Ta", "Ta", "Ta", "Ta", "Ta", "Ta", "Ta", "C", "C", "C", "C", "Ta", "Ta", "Ta", "Ta", "Ta", "Ta", "Ta", "Ta", "C", "C", "C", "C", "Ta", "Ta", "Ta", "Ta", "Ta", "Ta", "Ta", "Ta", "C", "C", "C", "C", "Ta", "Ta", "Ta", "Ta"], "cartesian_positions_angstrom": [[5.872, 3.728, -15.462], [5.171, 6.714, -15.453], [0.813, 0.741, -15.408], [4.458, 9.677, -15.391], [7.033, 5.612, -15.313], [1.94, 2.631, -15.266], [6.314, 8.621, -15.238], [5.562, 11.582, -15.192], [2.332, 7.51, -15.165], [3.084, 4.498, -15.143], [3.826, 1.576, -15.026], [7.426, 10.528, -15.016], [6.872, 5.548, -13.156], [1.722, 2.598, -13.15], [5.364, 11.573, -13.057], [6.146, 8.483, -13.059], [2.169, 7.492, -13.041], [2.844, 4.458, -12.963], [3.533, 1.512, -12.795], [3.983, 6.37, -12.85], [3.234, 9.348, -12.783], [7.137, 10.394, -12.687], [4.559, 3.385, -12.525], [5.347, 0.427, -12.453], [4.54, 8.153, -11.813], [4.044, 11.001, -11.414], [2.18, 6.577, -10.843], [5.818, 5.101, -10.743], [4.498, 0.031, -10.538], [4.386, 3.765, -10.547], [6.919, 8.108, -10.505], [1.041, 2.197, -10.529], [7.158, 10.038, -10.522], [1.441, 3.974, -10.177], [4.172, 10.831, -9.387], [5.749, 9.889, -9.205], [2.842, 6.03, -9.157], [2.684, 2.023, -9.095], [2.644, 9.888, -9.104], [4.258, 1.086, -9.086], [5.696, 6.01, -9.095], [3.009, 4.059, -9.135], [5.87, 1.92, -8.957], [5.806, 7.893, -8.972], [4.311, 11.808, -7.754], [4.175, 4.007, -7.602], [4.498, 7.983, -7.585], [4.236, 0.025, -7.565], [2.921, 7.043, -7.647], [5.805, 4.864, -7.631], [7.132, 8.06, -7.552], [1.563, 3.888, -7.486], [1.372, 1.871, -7.572], [7.373, 10.051, -7.509], [4.366, 10.872, -6.149], [4.351, 1.082, -6.066], [2.96, 4.085, -6.085], [5.703, 7.835, -6.047], [2.766, 9.965, -6.044], [5.971, 1.913, -6.057], [5.938, 9.854, -6.072], [2.762, 2.043, -6.068], [2.86, 6.033, -6.098], [5.832, 5.911, -6.087], [5.802, 4.873, -4.557], [2.89, 7.029, -4.557], [7.328, 10.013, -4.557], [1.364, 1.888, -4.557], [4.192, 3.996, -4.557], [4.5, 7.906, -4.557], [1.58, 3.888, -4.557], [7.111, 8.013, -4.557], [4.309, 0.045, -4.557], [4.382, 11.857, -4.557], [4.339, 10.824, -3.038], [4.352, 1.078, -3.038], [2.982, 4.062, -3.038], [5.709, 7.839, -3.038], [2.729, 9.947, -3.038], [5.962, 1.955, -3.038], [5.926, 9.839, -3.038], [2.766, 2.062, -3.038], [2.847, 5.996, -3.038], [5.844, 5.906, -3.038], [5.802, 4.873, -1.519], [2.89, 7.029, -1.519], [7.328, 10.013, -1.519], [1.364, 1.888, -1.519], [4.192, 3.996, -1.519], [4.5, 7.906, -1.519], [1.58, 3.888, -1.519], [7.111, 8.013, -1.519], [4.309, 0.045, -1.519], [4.382, 11.857, -1.519], [4.339, 10.824, 0.0], [4.352, 1.078, 0.0], [2.982, 4.062, 0.0], [5.709, 7.839, 0.0], [2.729, 9.947, 0.0], [5.962, 1.955, 0.0], [5.926, 9.839, 0.0], [2.766, 2.062, 0.0], [2.847, 5.996, 0.0], [5.844, 5.906, 0.0], [5.802, 4.873, 1.519], [2.89, 7.029, 1.519], [7.328, 10.013, 1.519], [1.364, 1.888, 1.519], [4.192, 3.996, 1.519], [4.5, 7.906, 1.519], [1.58, 3.888, 1.519], [7.111, 8.013, 1.519], [4.309, 0.045, 1.519], [4.382, 11.857, 1.519], [4.339, 10.824, 3.038], [4.352, 1.078, 3.038], [2.982, 4.062, 3.038], [5.709, 7.839, 3.038], [2.729, 9.947, 3.038], [5.962, 1.955, 3.038], [5.926, 9.839, 3.038], [2.766, 2.062, 3.038], [2.847, 5.996, 3.038], [5.844, 5.906, 3.038], [5.802, 4.873, 4.557], [2.89, 7.029, 4.557], [7.328, 10.013, 4.557], [1.364, 1.888, 4.557], [4.192, 3.996, 4.557], [4.5, 7.906, 4.557], [1.58, 3.888, 4.557], [7.111, 8.013, 4.557], [4.309, 0.045, 4.557], [4.382, 11.857, 4.557], [4.325, 10.845, 6.102], [4.34, 1.068, 6.088], [2.994, 4.073, 6.06], [5.703, 7.824, 6.072], [2.714, 9.959, 6.088], [5.946, 1.952, 6.05], [5.904, 9.841, 6.07], [2.756, 2.064, 6.081], [2.844, 5.994, 6.071], [5.865, 5.896, 6.096], [1.332, 1.908, 7.541], [7.266, 10.014, 7.562], [4.282, 3.983, 7.525], [2.857, 7.028, 7.595], [4.485, 7.865, 7.578], [7.077, 8.001, 7.602], [5.875, 4.909, 7.662], [4.238, 0.049, 7.613], [1.63, 3.894, 7.62], [4.333, 11.868, 7.64], [5.827, 1.965, 9.004], [3.217, 4.107, 9.046], [2.888, 5.985, 9.089], [5.617, 7.769, 9.119], [5.816, 9.817, 9.047], [2.649, 9.958, 9.111], [4.254, 10.825, 9.193], [2.707, 2.132, 9.15], [4.243, 1.032, 9.187], [5.848, 5.833, 9.256], [1.212, 1.819, 10.407], [7.143, 9.996, 10.48], [4.326, 8.034, 10.584], [7.047, 8.032, 10.624], [2.826, 6.95, 10.735], [4.146, 3.989, 10.669], [7.094, 11.888, 10.675], [1.416, 0.018, 10.696], [5.944, 4.93, 10.966], [1.13, 3.327, 11.369], [1.928, 5.64, 11.597], [5.623, 8.0, 12.04], [5.709, 11.842, 12.101], [6.052, 9.906, 12.043], [2.928, 4.122, 12.167], [5.097, 6.109, 12.142], [4.889, 1.357, 13.403], [3.175, 7.456, 13.361], [2.628, 10.264, 13.463], [4.75, 6.002, 14.174], [5.852, 7.936, 14.271], [5.466, 3.059, 14.352], [0.394, 0.127, 14.41], [3.98, 9.062, 14.419], [6.552, 4.929, 14.418], [1.474, 2.002, 14.539], [6.859, 9.833, 14.69], [5.067, 10.903, 14.605], [3.244, 0.898, 14.62], [1.828, 6.768, 14.673], [2.538, 3.866, 14.797], [5.546, 7.836, 16.652], [6.281, 4.887, 16.693], [1.23, 1.922, 16.721], [4.83, 10.843, 16.748], [6.669, 9.74, 16.854], [3.068, 0.837, 16.874], [7.41, 6.785, 16.836], [2.341, 3.818, 16.912], [7.786, 11.651, 17.046], [2.718, 8.685, 17.03], [4.209, 2.723, 17.059], [3.466, 5.723, 17.054], [7.182, 6.73, 19.018], [6.453, 9.686, 19.039], [2.845, 0.769, 19.058], [2.114, 3.755, 19.045], [2.494, 8.618, 19.243], [7.568, 11.586, 19.249], [3.958, 2.67, 19.237], [3.228, 5.657, 19.224], [5.075, 4.574, 19.43], [4.341, 7.558, 19.439], [3.608, 10.513, 19.457], [5.803, 1.577, 19.438], [2.257, 8.546, 21.435], [7.32, 11.516, 21.426], [3.711, 2.618, 21.406], [2.994, 5.601, 21.405], [3.364, 10.44, 21.643], [5.561, 1.516, 21.614], [4.84, 4.513, 21.601], [4.106, 7.49, 21.63], [5.953, 6.416, 21.806], [5.222, 9.372, 21.862], [1.595, 0.431, 21.823], [0.867, 3.42, 21.777]]}}, {"contact_face": "(01-11)", "contact_strains_percent": [1.1, -2.4], "area_angstrom2": 69.1, "formula": "C24Ga63O96Ta48", "electron_barrier_eV": 0.42, "hole_barrier_eV": 3.77, "interface_energy_J_per_m2": 1.47, "rough_electron_barriers_at_the_semiconductors_upper_and_lower_faces_from_the_field_in_its_middle_eV": [0.16, 0.68], "k_mesh": [6, 2, 1], "largest_force_eV_per_angstrom": 0.098, "relaxation_settled": true, "thickest_mixed_layer_angstrom": 0.0, "contact_atoms": 72, "contact_atoms_over_3.6_angstrom_from_the_semiconductors": 48, "structure_from_the_learned_potential": {"lattice_angstrom": [[5.808, 0.0, 0.0], [2.884, 11.902, 0.0], [1.221, 2.756, 39.316]], "species": ["Ta", "Ta", "Ta", "Ta", "C", "C", "C", "C", "Ta", "Ta", "Ta", "Ta", "Ta", "Ta", "Ta", "Ta", "C", "C", "Ta", "C", "Ta", "C", "Ta", "Ta", "O", "O", "O", "Ga", "Ga", "O", "Ga", "O", "O", "O", "Ga", "O", "O", "O", "Ga", "O", "Ga", "Ga", "O", "O", "Ga", "O", "Ga", "Ga", "O", "O", "O", "O", "Ga", "O", "O", "O", "Ga", "O", "Ga", "O", "O", "Ga", "Ga", "Ga", "Ga", "Ga", "Ga", "O", "O", "O", "O", "O", "O", "Ga", "Ga", "Ga", "Ga", "O", "O", "O", "O", "O", "O", "Ga", "Ga", "Ga", "Ga", "O", "O", "O", "O", "O", "O", "Ga", "Ga", "Ga", "Ga", "O", "O", "O", "O", "O", "O", "Ga", "Ga", "Ga", "Ga", "O", "O", "O", "O", "O", "O", "Ga", "Ga", "Ga", "Ga", "O", "O", "O", "O", "O", "O", "Ga", "Ga", "Ga", "Ga", "O", "O", "O", "O", "O", "O", "Ga", "Ga", "Ga", "Ga", "O", "O", "O", "O", "O", "O", "Ga", "Ga", "Ga", "Ga", "O", "O", "O", "O", "O", "O", "Ga", "Ga", "O", "O", "Ga", "O", "O", "Ga", "O", "O", "Ga", "Ga", "O", "O", "O", "O", "O", "O", "Ga", "Ga", "Ga", "O", "Ga", "O", "O", "Ga", "Ga", "O", "O", "O", "Ta", "Ta", "C", "Ta", "C", "Ta", "C", "Ta", "C", "Ta", "Ta", "Ta", "Ta", "Ta", "Ta", "Ta", "C", "C", "C", "C", "Ta", "Ta", "Ta", "Ta", "Ta", "Ta", "Ta", "Ta", "C", "C", "C", "C", "Ta", "Ta", "Ta", "Ta", "Ta", "Ta", "Ta", "Ta", "C", "C", "C", "C", "Ta", "Ta", "Ta", "Ta"], "cartesian_positions_angstrom": [[4.514, 11.129, -16.969], [2.336, 2.198, -16.916], [3.043, 5.171, -16.884], [3.776, 8.156, -16.902], [3.486, 0.336, -16.818], [4.194, 3.314, -16.768], [4.906, 6.279, -16.743], [5.645, 9.246, -16.769], [7.481, 10.37, -16.689], [5.334, 1.454, -16.673], [6.055, 4.412, -16.575], [6.757, 7.373, -16.545], [4.711, 6.299, -14.604], [5.508, 9.351, -14.617], [3.989, 3.314, -14.6], [3.334, 0.385, -14.615], [7.31, 10.42, -14.511], [5.172, 1.453, -14.51], [3.308, 11.48, -14.432], [5.746, 4.449, -14.321], [2.536, 8.543, -14.27], [6.463, 7.492, -14.219], [1.042, 2.654, -14.092], [1.717, 5.568, -14.004], [3.897, 9.737, -13.393], [2.566, 3.805, -13.289], [3.351, 6.796, -13.18], [4.754, 0.925, -12.335], [5.284, 11.459, -12.296], [6.257, 2.057, -12.128], [6.306, 7.842, -12.036], [6.962, 5.998, -11.986], [6.141, 9.82, -11.968], [2.117, 8.237, -11.15], [3.296, 6.656, -11.028], [4.186, 4.814, -10.953], [4.935, 7.628, -10.787], [7.547, 11.881, -10.702], [5.99, 5.053, -10.691], [1.734, 0.066, -10.656], [7.425, 9.966, -10.521], [1.428, 2.014, -10.48], [1.543, 3.875, -10.405], [3.061, 2.183, -9.432], [3.115, 4.207, -9.327], [2.873, 6.132, -9.249], [4.445, 10.867, -9.168], [4.452, 1.032, -9.168], [5.99, 9.765, -9.169], [2.849, 9.968, -9.08], [6.054, 1.893, -9.039], [5.982, 5.953, -9.045], [5.627, 7.793, -8.981], [4.197, 4.054, -7.706], [4.326, 0.029, -7.64], [4.477, 11.878, -7.622], [2.858, 7.023, -7.665], [7.107, 8.046, -7.616], [5.855, 4.84, -7.593], [1.61, 3.843, -7.559], [4.45, 7.958, -7.555], [7.387, 10.004, -7.553], [1.356, 1.911, -7.488], [4.373, 10.835, -6.08], [4.341, 1.046, -6.083], [3.001, 4.092, -6.108], [5.707, 7.828, -6.034], [2.763, 9.961, -6.07], [5.934, 1.948, -6.057], [5.948, 9.84, -6.097], [2.785, 2.057, -6.108], [2.841, 6.021, -6.118], [5.842, 5.905, -6.088], [5.802, 4.873, -4.557], [2.89, 7.029, -4.557], [7.328, 10.013, -4.557], [1.364, 1.888, -4.557], [4.192, 3.996, -4.557], [4.5, 7.906, -4.557], [1.58, 3.888, -4.557], [7.111, 8.013, -4.557], [4.309, 0.045, -4.557], [4.382, 11.857, -4.557], [4.339, 10.824, -3.038], [4.352, 1.078, -3.038], [2.982, 4.062, -3.038], [5.709, 7.839, -3.038], [2.729, 9.947, -3.038], [5.962, 1.955, -3.038], [5.926, 9.839, -3.038], [2.766, 2.062, -3.038], [2.847, 5.996, -3.038], [5.844, 5.906, -3.038], [5.802, 4.873, -1.519], [2.89, 7.029, -1.519], [7.328, 10.013, -1.519], [1.364, 1.888, -1.519], [4.192, 3.996, -1.519], [4.5, 7.906, -1.519], [1.58, 3.888, -1.519], [7.111, 8.013, -1.519], [4.309, 0.045, -1.519], [4.382, 11.857, -1.519], [4.339, 10.824, 0.0], [4.352, 1.078, 0.0], [2.982, 4.062, 0.0], [5.709, 7.839, 0.0], [2.729, 9.947, 0.0], [5.962, 1.955, 0.0], [5.926, 9.839, 0.0], [2.766, 2.062, 0.0], [2.847, 5.996, 0.0], [5.844, 5.906, 0.0], [5.802, 4.873, 1.519], [2.89, 7.029, 1.519], [7.328, 10.013, 1.519], [1.364, 1.888, 1.519], [4.192, 3.996, 1.519], [4.5, 7.906, 1.519], [1.58, 3.888, 1.519], [7.111, 8.013, 1.519], [4.309, 0.045, 1.519], [4.382, 11.857, 1.519], [4.339, 10.824, 3.038], [4.352, 1.078, 3.038], [2.982, 4.062, 3.038], [5.709, 7.839, 3.038], [2.729, 9.947, 3.038], [5.962, 1.955, 3.038], [5.926, 9.839, 3.038], [2.766, 2.062, 3.038], [2.847, 5.996, 3.038], [5.844, 5.906, 3.038], [5.802, 4.873, 4.557], [2.89, 7.029, 4.557], [7.328, 10.013, 4.557], [1.364, 1.888, 4.557], [4.192, 3.996, 4.557], [4.5, 7.906, 4.557], [1.58, 3.888, 4.557], [7.111, 8.013, 4.557], [4.309, 0.045, 4.557], [4.382, 11.857, 4.557], [4.364, 10.834, 6.081], [4.324, 1.088, 6.078], [2.979, 4.063, 6.03], [5.719, 7.824, 6.023], [2.76, 9.935, 6.063], [5.923, 1.997, 6.08], [5.942, 9.825, 6.118], [2.742, 2.081, 6.103], [2.854, 5.995, 6.112], [5.868, 5.894, 6.103], [7.382, 10.072, 7.526], [1.29, 1.862, 7.582], [7.188, 8.032, 7.564], [4.207, 3.986, 7.567], [5.813, 4.862, 7.624], [4.326, 11.857, 7.59], [4.524, 7.856, 7.613], [2.924, 6.976, 7.671], [1.568, 3.872, 7.671], [4.258, 0.071, 7.632], [5.871, 7.863, 8.943], [3.032, 3.96, 9.028], [5.82, 5.929, 9.149], [2.654, 10.028, 9.137], [2.674, 2.061, 9.141], [5.876, 1.948, 9.176], [2.834, 5.917, 9.224], [5.717, 9.79, 9.19], [4.268, 1.044, 9.223], [4.249, 11.021, 9.306], [1.332, 1.255, 10.479], [7.04, 8.062, 10.453], [7.148, 9.994, 10.483], [4.105, 3.811, 10.595], [6.859, 11.856, 10.705], [5.041, 5.438, 10.752], [2.268, 6.57, 10.907], [1.786, 3.822, 11.916], [3.64, 8.187, 12.032], [4.343, 10.848, 12.05], [3.646, 3.285, 12.607], [2.99, 0.295, 12.708], [6.964, 10.31, 12.931], [5.09, 9.237, 13.011], [4.738, 1.481, 12.973], [4.312, 6.368, 13.008], [5.315, 4.446, 13.103], [1.399, 5.462, 13.202], [6.148, 7.373, 13.175], [0.731, 2.594, 13.18], [2.894, 11.529, 13.258], [2.116, 8.473, 13.373], [4.455, 1.512, 15.206], [6.646, 10.444, 15.254], [5.164, 4.446, 15.27], [5.909, 7.419, 15.366], [6.326, 2.585, 15.375], [7.028, 5.551, 15.431], [8.49, 11.534, 15.403], [7.749, 8.557, 15.488], [1.658, 0.725, 15.549], [2.364, 3.69, 15.566], [3.817, 9.644, 15.608], [3.066, 6.659, 15.636], [6.116, 2.627, 17.584], [6.826, 5.598, 17.649], [7.544, 8.6, 17.657], [8.276, 11.57, 17.592], [2.155, 3.741, 17.777], [2.858, 6.726, 17.832], [3.589, 9.706, 17.819], [1.44, 0.769, 17.766], [3.288, 1.881, 17.935], [3.998, 4.867, 17.972], [4.706, 7.837, 18.016], [5.44, 10.803, 17.971], [1.933, 3.784, 19.98], [2.64, 6.765, 20.031], [3.367, 9.756, 20.027], [1.219, 0.82, 19.965], [3.774, 4.908, 20.177], [4.484, 7.89, 20.213], [5.215, 10.858, 20.182], [3.067, 1.924, 20.138], [4.906, 3.047, 20.304], [5.618, 6.031, 20.361], [6.34, 8.997, 20.396], [7.068, 11.953, 20.342]]}, "structure_relaxed_in_r2scan": {"lattice_angstrom": [[5.808, 0.0, 0.0], [2.884, 11.902, 0.0], [1.143, 2.759, 39.359]], "species": ["Ta", "Ta", "Ta", "Ta", "C", "C", "C", "C", "Ta", "Ta", "Ta", "Ta", "Ta", "Ta", "Ta", "Ta", "C", "C", "Ta", "C", "Ta", "C", "Ta", "Ta", "O", "O", "O", "Ga", "Ga", "O", "Ga", "O", "O", "O", "Ga", "O", "O", "O", "Ga", "O", "Ga", "Ga", "O", "O", "Ga", "O", "Ga", "Ga", "O", "O", "O", "O", "Ga", "O", "O", "O", "Ga", "O", "Ga", "O", "O", "Ga", "Ga", "Ga", "Ga", "Ga", "Ga", "O", "O", "O", "O", "O", "O", "Ga", "Ga", "Ga", "Ga", "O", "O", "O", "O", "O", "O", "Ga", "Ga", "Ga", "Ga", "O", "O", "O", "O", "O", "O", "Ga", "Ga", "Ga", "Ga", "O", "O", "O", "O", "O", "O", "Ga", "Ga", "Ga", "Ga", "O", "O", "O", "O", "O", "O", "Ga", "Ga", "Ga", "Ga", "O", "O", "O", "O", "O", "O", "Ga", "Ga", "Ga", "Ga", "O", "O", "O", "O", "O", "O", "Ga", "Ga", "Ga", "Ga", "O", "O", "O", "O", "O", "O", "Ga", "Ga", "Ga", "Ga", "O", "O", "O", "O", "O", "O", "Ga", "Ga", "O", "O", "Ga", "O", "O", "Ga", "O", "O", "Ga", "Ga", "O", "O", "O", "O", "O", "O", "Ga", "Ga", "Ga", "O", "Ga", "O", "O", "Ga", "Ga", "O", "O", "O", "Ta", "Ta", "C", "Ta", "C", "Ta", "C", "Ta", "C", "Ta", "Ta", "Ta", "Ta", "Ta", "Ta", "Ta", "C", "C", "C", "C", "Ta", "Ta", "Ta", "Ta", "Ta", "Ta", "Ta", "Ta", "C", "C", "C", "C", "Ta", "Ta", "Ta", "Ta", "Ta", "Ta", "Ta", "Ta", "C", "C", "C", "C", "Ta", "Ta", "Ta", "Ta"], "cartesian_positions_angstrom": [[4.5, 11.112, -17.028], [2.314, 2.179, -16.959], [3.038, 5.161, -16.933], [3.778, 8.155, -16.97], [3.47, 0.298, -16.85], [4.188, 3.278, -16.78], [4.895, 6.242, -16.766], [5.643, 9.2, -16.819], [7.466, 10.307, -16.73], [5.321, 1.405, -16.668], [6.062, 4.348, -16.568], [6.756, 7.307, -16.582], [4.673, 6.26, -14.644], [5.454, 9.34, -14.671], [3.937, 3.289, -14.622], [3.31, 0.34, -14.654], [7.276, 10.36, -14.575], [5.104, 1.459, -14.508], [3.305, 11.424, -14.438], [5.712, 4.405, -14.328], [2.505, 8.504, -14.321], [6.41, 7.456, -14.217], [0.99, 2.584, -13.994], [1.718, 5.525, -14.058], [3.867, 9.617, -13.395], [2.54, 3.782, -13.267], [3.324, 6.751, -13.184], [5.025, 0.607, -12.38], [5.276, 11.482, -12.311], [6.222, 2.137, -12.072], [6.262, 7.838, -12.064], [6.964, 5.979, -11.98], [6.095, 9.814, -11.928], [2.077, 8.226, -11.153], [3.233, 6.646, -11.06], [4.188, 4.766, -10.906], [4.898, 7.586, -10.796], [7.474, 11.858, -10.627], [5.993, 5.052, -10.693], [1.696, 0.092, -10.643], [7.389, 9.946, -10.513], [1.376, 2.025, -10.445], [1.548, 3.877, -10.351], [2.939, 2.142, -9.226], [3.117, 4.219, -9.324], [2.863, 6.142, -9.248], [4.416, 10.867, -9.186], [4.401, 1.032, -9.144], [5.96, 9.749, -9.136], [2.836, 9.932, -9.068], [5.984, 1.93, -9.01], [5.979, 5.964, -9.04], [5.578, 7.793, -9.001], [4.184, 4.085, -7.69], [4.319, 0.008, -7.612], [4.451, 11.872, -7.629], [2.834, 7.02, -7.665], [7.084, 8.04, -7.585], [5.845, 4.859, -7.591], [1.589, 3.867, -7.506], [4.434, 7.938, -7.542], [7.382, 9.992, -7.558], [1.398, 1.924, -7.531], [4.366, 10.844, -6.097], [4.36, 1.049, -6.09], [2.991, 4.09, -6.12], [5.7, 7.835, -6.054], [2.757, 9.961, -6.054], [5.964, 1.926, -6.059], [5.94, 9.843, -6.071], [2.796, 2.056, -6.083], [2.835, 6.02, -6.104], [5.83, 5.913, -6.069], [5.802, 4.873, -4.557], [2.89, 7.029, -4.557], [7.328, 10.013, -4.557], [1.364, 1.888, -4.557], [4.192, 3.996, -4.557], [4.5, 7.906, -4.557], [1.58, 3.888, -4.557], [7.111, 8.013, -4.557], [4.309, 0.045, -4.557], [4.382, 11.857, -4.557], [4.339, 10.824, -3.038], [4.352, 1.078, -3.038], [2.982, 4.062, -3.038], [5.709, 7.839, -3.038], [2.729, 9.947, -3.038], [5.962, 1.955, -3.038], [5.926, 9.839, -3.038], [2.766, 2.062, -3.038], [2.847, 5.996, -3.038], [5.844, 5.906, -3.038], [5.802, 4.873, -1.519], [2.89, 7.029, -1.519], [7.328, 10.013, -1.519], [1.364, 1.888, -1.519], [4.192, 3.996, -1.519], [4.5, 7.906, -1.519], [1.58, 3.888, -1.519], [7.111, 8.013, -1.519], [4.309, 0.045, -1.519], [4.382, 11.857, -1.519], [4.339, 10.824, 0.0], [4.352, 1.078, 0.0], [2.982, 4.062, 0.0], [5.709, 7.839, 0.0], [2.729, 9.947, 0.0], [5.962, 1.955, 0.0], [5.926, 9.839, 0.0], [2.766, 2.062, 0.0], [2.847, 5.996, 0.0], [5.844, 5.906, 0.0], [5.802, 4.873, 1.519], [2.89, 7.029, 1.519], [7.328, 10.013, 1.519], [1.364, 1.888, 1.519], [4.192, 3.996, 1.519], [4.5, 7.906, 1.519], [1.58, 3.888, 1.519], [7.111, 8.013, 1.519], [4.309, 0.045, 1.519], [4.382, 11.857, 1.519], [4.339, 10.824, 3.038], [4.352, 1.078, 3.038], [2.982, 4.062, 3.038], [5.709, 7.839, 3.038], [2.729, 9.947, 3.038], [5.962, 1.955, 3.038], [5.926, 9.839, 3.038], [2.766, 2.062, 3.038], [2.847, 5.996, 3.038], [5.844, 5.906, 3.038], [5.802, 4.873, 4.557], [2.89, 7.029, 4.557], [7.328, 10.013, 4.557], [1.364, 1.888, 4.557], [4.192, 3.996, 4.557], [4.5, 7.906, 4.557], [1.58, 3.888, 4.557], [7.111, 8.013, 4.557], [4.309, 0.045, 4.557], [4.382, 11.857, 4.557], [4.36, 10.83, 6.085], [4.334, 1.085, 6.092], [2.982, 4.06, 6.051], [5.72, 7.826, 6.039], [2.749, 9.947, 6.051], [5.936, 1.986, 6.067], [5.942, 9.828, 6.083], [2.752, 2.08, 6.074], [2.863, 5.993, 6.098], [5.868, 5.894, 6.091], [7.374, 10.066, 7.542], [1.301, 1.87, 7.596], [7.183, 8.012, 7.538], [4.225, 3.992, 7.556], [5.828, 4.876, 7.634], [4.353, 11.876, 7.557], [4.525, 7.86, 7.6], [2.93, 6.966, 7.672], [1.586, 3.878, 7.647], [4.288, 0.071, 7.632], [5.878, 7.861, 8.942], [3.074, 3.968, 9.039], [5.78, 5.941, 9.144], [2.726, 10.002, 9.094], [2.728, 2.062, 9.109], [5.914, 1.951, 9.175], [2.82, 5.91, 9.206], [5.795, 9.812, 9.091], [4.313, 1.037, 9.239], [4.303, 11.036, 9.278], [1.41, 1.246, 10.498], [7.035, 8.081, 10.453], [7.22, 9.988, 10.446], [4.097, 3.804, 10.62], [6.924, 11.826, 10.703], [5.122, 5.392, 10.831], [2.245, 6.535, 10.922], [1.702, 3.796, 11.896], [3.616, 8.172, 12.031], [4.288, 10.814, 12.019], [3.563, 3.294, 12.649], [2.924, 0.286, 12.745], [6.923, 10.309, 12.959], [5.037, 9.238, 13.04], [4.692, 1.467, 12.974], [4.248, 6.346, 13.066], [5.244, 4.403, 13.153], [1.333, 5.449, 13.191], [6.094, 7.374, 13.188], [0.695, 2.567, 13.195], [2.851, 11.518, 13.266], [2.08, 8.435, 13.374], [4.41, 1.516, 15.214], [6.576, 10.452, 15.261], [5.121, 4.441, 15.287], [5.867, 7.427, 15.376], [6.277, 2.572, 15.387], [6.979, 5.544, 15.447], [8.431, 11.518, 15.408], [7.691, 8.548, 15.49], [1.594, 0.693, 15.575], [2.316, 3.678, 15.563], [3.746, 9.607, 15.626], [3.011, 6.628, 15.668], [6.065, 2.636, 17.578], [6.766, 5.605, 17.655], [7.489, 8.602, 17.65], [8.219, 11.575, 17.589], [2.086, 3.726, 17.789], [2.798, 6.712, 17.849], [3.523, 9.687, 17.829], [1.381, 0.753, 17.771], [3.22, 1.843, 17.956], [3.929, 4.824, 18.007], [4.645, 7.8, 18.052], [5.369, 10.765, 17.997], [1.854, 3.784, 19.984], [2.563, 6.767, 20.029], [3.295, 9.754, 20.012], [1.141, 0.815, 19.95], [3.695, 4.884, 20.2], [4.404, 7.864, 20.23], [5.143, 10.827, 20.19], [2.991, 1.896, 20.145], [4.824, 3.002, 20.331], [5.53, 5.982, 20.408], [6.262, 8.947, 20.427], [6.987, 11.905, 20.356]]}}], "notes_on_the_results": {"notes": ["at electron barriers under 0.31 eV the Fermi level is inside r²SCAN's own conduction band, whose electrons may hold the barrier up", "the search could add or remove atoms at the chemical potentials given, as if from a reservoir, and the interface energy includes what that gained; had the two crystals been their only source, with pure elements left over, the same cells would give 1.99 J/m², or less if those elements reacted in turn", "the valence edge is the highest level on the k-mesh, without spin–orbit coupling, so the gap and the hole barrier may be a little over this method's converged values"]}, "run_times": ["structure search with the learned potential PET-MAD, 6 runs (213 to 231 atoms): 1,055 to 1,268 s each on 16 vCPUs (AMD EPYC).", "r²SCAN relaxation, 4 runs (217 to 231 atoms): 419 to 758 s each on 16 vCPUs (AMD EPYC, Intel Xeon).", "r²SCAN single point (218 atoms): 1,223 s on 16 vCPUs (AMD EPYC).", "r²SCAN single point, 3 runs (217 to 231 atoms): 245 to 325 s each on 16 vCPUs (AMD EPYC)."]}